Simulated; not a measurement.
{"formula": "Rb4Cu2BiSb", "space_group": "Amm2", "property": "relaxed structure and formation energy", "method": {"name": "r²SCAN+rVV10", "program": "dft"}, "notes": ["A learned potential took the relaxation's first steps, and DFT finished it. No distortion of lower symmetry was looked for, except any that an order of spins or orbitals brings, so the crystal may be unstable against one.", "The values with spin–orbit coupling rest on a further run, with no atom moved. All the others leave it out.", "The hull is built from a list of measured and predicted phases of these elements, in the same method. Most of those were relaxed by a learned potential and then loosely by DFT, which in a few left the potential's cell as it was.", "In our tests the cohesive energies of 22 transition metals missed by 0.4 eV per atom on average, and a compound carries its elements' errors in proportion.", "Without spin–orbit coupling, which lowers free atoms of Tl, Pb, Bi and Po, the cohesive energy is too high.", "A label such as Rb1 counts that element's sites, in the structure's order.", "The formation energy is relative to bcc Rb, fcc Cu, rhombohedral Bi and rhombohedral Sb.", "Our list of phases has no other structure of this formula, so none was compared.", "Without spin–orbit coupling, a narrow gap in r²SCAN+rVV10 of a compound of Sb, Te, Hg or Tl can be too wide as well as too narrow.", "With spin–orbit coupling a gap in r²SCAN+rVV10 is usually too narrow, so it needn't be nearer the real one than the gap without."], "values": {"formation_energy_eV_per_atom": -0.327, "energy_above_hull_meV_per_atom": 59, "cohesive_energy_eV_per_atom": 2.44, "band_gap_eV": 1.19, "gap_is_direct": false, "least_direct_gap_eV": 1.25, "density_g_per_cm3": 4.62, "volume_Å3_per_atom": 35.93, "magnetic_order": "none", "formation_energy_with_spin_orbit_eV_per_atom": -0.318, "band_gap_with_spin_orbit_eV": 1.03, "least_direct_gap_with_spin_orbit_eV": 1.19, "dimensions_of_bonding": 3, "is_polar": true, "nearest_neighbours_Å": {"Cu–Sb": 2.48, "Cu–Bi": 2.58, "Rb–Cu": 3.58, "Rb–Rb": 3.59}, "neighbours": {"Rb1": "7 Rb at 3.59 to 4.41 Å, 4 Cu (2 at 3.64 and 2 at 4.38 Å), 2 Bi at 3.77 and 3.94 Å and 2 Sb at 3.78 Å", "Rb2": "4 Cu (2 at 3.58 and 2 at 4.14 Å), 2 Sb at 3.73 and 3.74 Å, 7 Rb at 3.75 to 4.35 Å and 2 Bi at 3.87 Å", "Cu": "1 Sb at 2.48 Å, 1 Bi at 2.58 Å (Sb–Cu–Bi 171°), 1 Cu at 2.90 Å and 8 Rb (4 at 3.58 to 3.64 and 4 at 4.14 to 4.38 Å) [1 more Cu at 3.66 Å]", "Bi": "2 Cu at 2.58 Å (90° apart) and 8 Rb (2 at 3.77, 4 at 3.87 and 2 at 3.94 Å)", "Sb": "2 Cu at 2.48 Å (71° apart) and 8 Rb (2 at 3.73, 2 at 3.74 and 4 at 3.78 Å)"}, "lowest_mixture_of_other_formulas": [{"formula": "Rb2Sb", "space_group": "Pnma", "share_of_atoms": 0.375, "formation_energy_eV_per_atom": -0.549, "structure_is_by_analogy": true}, {"formula": "Rb3Bi", "space_group": "Fm-3m", "share_of_atoms": 0.25, "formation_energy_eV_per_atom": -0.48, "structure_is_from": "the Materials Project"}, {"formula": "Cu", "share_of_atoms": 0.25}, {"formula": "RbBi", "space_group": "P2_1/c", "share_of_atoms": 0.125, "formation_energy_eV_per_atom": -0.483, "structure_is_from": "the Materials Project"}], "energy_above_that_mixture_meV_per_atom": 59}, "structure": {"cell": {"a": 6.554, "b": 11.069, "c": 7.924}, "sites": [["Rb", "4d", 0, 0.162, 0], ["Rb", "4e", 0.5, 0.1692, 0.334], ["Cu", "4c", 0.2791, 0, 0.6729], ["Bi", "2a", 0, 0, 0.4424], ["Sb", "2b", 0.5, 0, 0.9276]], "relaxed_in": "r²SCAN+rVV10", "before_relaxation": {"source": "a calculated one from the Open Quantum Materials Database", "space_group": "Amm2", "cell": {"a": 6.803, "b": 11.219, "c": 7.977}, "sites": [["Rb", "4d", 0, 0.1652, 0], ["Rb", "4e", 0.5, 0.1684, 0.344], ["Cu", "4c", 0.2582, 0, 0.6785], ["Bi", "2a", 0, 0, 0.4359], ["Sb", "2b", 0.5, 0, 0.9183]]}}, "notes_on_the_results": {"notes": ["No moments survive from a start with parallel spins.", "The band gap is indirect, from the zone-boundary point k = (0.5, 0.5, 0.5) to Γ. The least direct gap lies at Γ. Here k is in the reciprocal axes of the conventional cell."], "on_the_method": {"known_error": "On compounds with a large volume per atom in our tests, it missed measured formation enthalpies by 0.06 eV per atom and volumes by 1.7% on average. Its competing phases and elements may have used any of our builds. Put on one zero, their energies agreed within 0.13 meV per atom in nine of ten, but about one magnetic run in fifty ended in another state."}}, "run_times": {"relaxation_and_ground_state": ["The learned potential PET-MAD, first guess at the structure, which DFT may not use (8 atoms): 13 s on 4 vCPUs (AMD EPYC).", "r²SCAN+rVV10 single point, 2 runs (8 atoms): 8 s (3×3×3 k-mesh) and 21 s (36 k-points, spin-polarised) on 4 vCPUs (Intel Xeon).", "r²SCAN+rVV10 relaxation (8 atoms, 36 k-points, 7 steps): 40 s on 4 vCPUs (Intel Xeon).", "r²SCAN+rVV10 relaxation (8 atoms, 144 k-points, 3 steps): 11 s on 16 vCPUs (Intel Xeon).", "r²SCAN+rVV10 single point with band energies, 2 runs (8 atoms, 36 k-points): 15 s (bands at 9 k-points) and 24 s (bands at 55 k-points) on 4 vCPUs (Intel Xeon).", "r²SCAN+rVV10+SOC single point with band energies, 2 runs (8 atoms, 3×3×3 k-mesh): 9 s (bands at 9 k-points) and 12 s (with a search for the band edges over many further k-points) on 16 vCPUs (Intel Xeon).", "Together these used 17 vCPU-minutes."]}}